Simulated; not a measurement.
{"formula": "HfOs2", "space_group": "P6_3/mmc", "property": "optical response and colour of a metal", "method": {"name": "r²SCAN", "program": "dft", "known_error": "In our tests on 21 metals, its reflectance near 633 nm missed the measured one by 4 percentage points in the median, but by 19 to 28 in copper, TiN and AuAl₂, and in an earlier test by 38 in VN."}, "notes": ["The spectrum is that of independent particles, without local fields or spin–orbit coupling. The free electrons' damping isn't calculated, but taken as 0.1 eV. The transitions between bands are smeared by 0.1 eV, and their lifetimes, which would smooth peaks and dips, are left out.", "A reflectance is a flat surface's at normal incidence, and the colour is that of its mirror reflection in daylight. They and ε are means over polarisations. The film is free-standing and has that mean ε, and the sunlight is AM1.5G. The sphere is far smaller than the wavelength, and a value for a range is a mean over photon energy.", "The lowest plasmon is taken as the first energy at which ε₁ rises through zero with an ε₂ under 2, or under 5 if that zero is sharp. The strongest peak of energy loss can lie far higher. Over 8 eV ε₁ often grazes zero, so the plasmon can be many eV wide, and another zero could have counted. Its energy hasn't been tested against measurement."], "caution": "The crystal's structure or ground state is in some doubt; see the notes after the results.", "values": {"unscreened_plasma_energy_of_free_electrons_eV": 2.99, "least_unscreened_plasma_energy_over_polarisations_eV": 2.6, "polarisation_of_plasmon_and_onset": "along c", "lowest_plasmon_eV": 11.96, "interband_onset_eV": null, "reflectance_percent": {"450 nm": 60, "550 nm": 60, "633 nm": 63, "650 nm": 62}, "permittivity_at_633_nm": {"ε1": 0.42, "ε2": 35}, "interband_ε2": {"0.5 eV": 129, "0.75 eV": 76, "1 eV": 61, "1.25 eV": 52, "1.5 eV": 39, "2 eV": 34, "3 eV": 18, "5 eV": 12}, "colour_CIELAB": {"L*": 82, "a*": 1, "b*": 2, "C*": 2}, "sunlight_absorbed_by_an_opaque_piece_percent": 35, "daylight_through_a_10_nm_film_percent": 14, "width_of_hyperbolic_range_eV": 0.0, "absorption_of_a_small_sphere_in_water_um2_per_um3": {"400 to 700 nm": 11, "700 to 1350 nm": 3.3}, "mean_interband_ε2_from_800_to_2500_nm": 67}, "structure": {"cell": {"a": 5.175, "c": 8.542}, "sites": [["Hf", "4f", "1/3", "2/3", 0.0673], ["Os", "2a", 0, 0, 0], ["Os", "6h", 0.8273, 0.6546, 0.25]], "relaxed_in": "r²SCAN", "starting_structure": "a calculated one from the Materials Project"}, "ground_state": {"method": "r²SCAN", "program": "dft", "energy_above_hull_meV_per_atom": 87, "magnetic_order": "none"}, "notes_on_the_results": {"notes": ["The free electrons' plasma energy is 2.99 eV (2.6 across c and 3.6 along c). The plasmon is given for light polarised along c, where the crystal conducts best. That polarisation's ε₁ first rises through zero at 4.00 eV, but with an ε₂ of 12 that is too damped to count as a plasmon. The lowest zero that is sharp, or has little loss, is the plasmon at 11.96 eV.", "For light polarised along c, the ε₂ of the transitions between bands is already over 1 at 0.3 eV, the lowest energy that is looked at, so no onset is given. A clear window, in which it stays under 1 just above the plasmon, is looked for only where the plasmon lies under 5 eV.", "At 633 nm, by axis, ε is 4.1 + 40i across c and −7.0 + 24i along c.", "The absorption of a small sphere of it in water has no strong, clear peak between 0.5 and 5 eV, but rises to 44 μm² per μm³ by 5 eV. The sphere's plasmon needs ε₁ near −3.5 and a small ε₂.", "From 1.57 eV to 2.02 eV, ε₁ is negative for one polarisation and positive for another, and that is the widest of several such stretches. But to count as hyperbolic it has to be larger in size than ε₂ in both, and no such range is 0.05 eV wide. Within that stretch it comes nearest at 1.84 eV, where ε is 8.6 + 36i across c and −9.4 + 27i along c.", "The remaining notes are on the crystal's structure and ground state.", "Learned potentials relaxed some other structures of this formula and put them higher, and DFT didn't calculate them, so one may still be lower."]}, "run_times": {"this_property": ["r²SCAN single point with independent-particle optics (12 atoms, 405 k-points, 238 bands, k·p interpolation between the k-points): 3.2 min on 4 vCPUs (AMD EPYC)."]}}